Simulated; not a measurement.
{"formula": "C14H23NO2", "space_group": "P-1", "property": "orbital make-up of the electronic states", "method": {"name": "r²SCAN+rVV10, with Löwdin's projections of the states", "program": "our DFT code", "known_error": "In our tests on 61 crystals, our DFT code and VASP agreed within 0.05 eV on a centre and 1 point on a share nine times in ten, but another choice of orbitals often changes a share by 10 to 60% of itself, and typically moves a centre by 0.1 eV, or by 0.3 for an early metal's d and 0.7 for a metal's p."}, "notes": ["Our DFT code projects the states on free atoms' orbitals, made orthogonal by Löwdin's method, and our own script averages over energy, so counts and shares are approximate.", "A shell's centre is the mean energy of the middle 80% of its filled states, over all its element's atoms, and its marks are the means around their 10% and 90% points. Its count includes its share of the bonds, so a formally empty shell has one too.", "Energies are from the valence-band top, and states are counted down to −12 eV. A shell may have gaps between its marks, so its centre is a mean and needn't be a level. Weight in a distant band can pull a mark far out, and the centre too.", "The shares of the highest filled and the lowest empty state are means over any states that are degenerate with them. Those within 0.3 eV can differ, since a flatter band nearby can outweigh that state.", "The rest of the states lies in shells that aren't named, such as most elements' outer s, or in no orbital, as between the atoms.", "The remaining notes are on the crystal's structure and ground state.", "In a crystal of molecules, the gap in r²SCAN+rVV10 was typically 35 to 45% narrower than by G₀W₀ in our tests."], "caution": "Some of these results are doubtful; see the notes after them.", "structure": {"cell": {"a": 5.186, "b": 8.578, "c": 13.651, "alpha": 76.96, "beta": 79.02, "gamma": 80.68}, "sites": [["C", "2i", 0.0065, 0.4578, 0.1496], ["C", "2i", 0.0519, 0.3359, 0.3345], ["C", "2i", 0.0736, 0.305, 0.2271], ["C", "2i", 0.089, 0.1777, 0.4126], ["C", "2i", 0.1259, 0.2369, 0.5058], ["C", "2i", 0.2173, 0.6613, 0.2099], ["C", "2i", 0.156, 0.1027, 0.0581], ["C", "2i", 0.2123, 0.5743, 0.1246], ["C", "2i", 0.326, 0.5703, 0.3046], ["C", "2i", 0.3095, 0.366, 0.4597], ["C", "2i", 0.3318, 0.0658, 0.3761], ["C", "2i", 0.3342, 0.2023, 0.1938], ["C", "2i", 0.3451, 0.0401, 0.2685], ["C", "2i", 0.3692, 0.1835, 0.083], ["H", "2i", -0.0152, 0.2848, 0.7647], ["H", "2i", -0.0434, 0.1607, 0.0809], ["H", "2i", 0.0206, 0.5756, 0.9202], ["H", "2i", 0.0644, 0.7102, 0.4579], ["H", "2i", 0.0855, 0.7701, 0.7643], ["H", "2i", 0.088, 0.883, 0.574], ["H", "2i", 0.1462, 0.6001, 0.6458], ["H", "2i", 0.1703, 0.6675, 0.0585], ["H", "2i", 0.1844, 0.48, 0.8206], ["H", "2i", 0.1727, 0.9819, 0.2657], ["H", "2i", 0.1612, 0.9766, 0.097], ["H", "2i", 0.2103, 0.1427, 0.5633], ["H", "2i", 0.1833, 0.106, 0.9764], ["H", "2i", 0.3362, 0.7606, 0.18], ["H", "2i", 0.2798, 0.4635, 0.5012], ["H", "2i", 0.3376, 0.949, 0.4289], ["H", "2i", 0.4097, 0.5125, 0.1023], ["H", "2i", 0.3785, 0.3024, 0.0331], ["H", "2i", 0.4386, 0.8862, 0.9347], ["H", "2i", 0.4401, 0.1694, 0.7234], ["H", "2i", 0.5012, 0.261, 0.2012], ["H", "2i", 0.5131, 0.1155, 0.3771], ["H", "2i", 0.518, 0.3162, 0.4568], ["O", "2i", 0.417, 0.0589, 0.7603], ["O", "2i", 0.4824, 0.6325, 0.3391], ["N", "2i", 0.2469, 0.4283, 0.3557]], "relaxed_in": "r²SCAN+rVV10", "starting_structure": "a measured one from the Crystallography Open Database"}, "values": {"filled_shells": {"C 2p": {"electrons_per_atom": 2.9, "centre_eV": -4.42, "lower_mark_eV": -8.5, "upper_mark_eV": -1.8}, "H 1s": {"electrons_per_atom": 0.7, "centre_eV": -4.64, "lower_mark_eV": -9.5, "upper_mark_eV": -1.7}, "O 2p": {"electrons_per_atom": 4.7, "centre_eV": -2.83, "lower_mark_eV": -7.0, "upper_mark_eV": -0.3}, "N 2p": {"electrons_per_atom": 3.5, "centre_eV": -4.66, "lower_mark_eV": -10.3, "upper_mark_eV": -0.2}}, "shares_within_0.3_eV_of_the_valence_band_top_percent": {"O 2p": 48, "C 2p": 20, "N 2p": 20, "H 1s": 9, "the rest": 2}, "shares_within_0.3_eV_of_the_conduction_band_bottom_percent": {"C 2p": 47, "O 2p": 17, "H 1s": 14, "N 2p": 11, "the rest": 11}, "shares_of_the_highest_filled_state_percent": {"N 2p": 41, "O 2p": 29, "C 2p": 16, "H 1s": 12, "the rest": 2}, "shares_of_the_lowest_empty_state_percent": {"C 2p": 43, "H 1s": 19, "O 2p": 16, "N 2p": 9, "the rest": 13}}, "ground_state": {"method": "r²SCAN+rVV10", "program": "our DFT code", "energy_above_hull_meV_per_atom": 92, "magnetic_order": "none"}, "notes_on_the_results": {"notes": ["What a shell has below the lowest energy that is counted, as in the 2s bands of N, O and F, is left out, so its count can be short. That limit may run through a band here, so the marks and centres of N 2p may depend on it.", "The remaining notes are on the crystal's structure and ground state.", "Its volume ends 5% smaller than in the measured structure from which it began. The calculation leaves out thermal and zero-point expansion."]}, "run_times": {"this_property": ["Our DFT code, r²SCAN+rVV10 single point with density of states (80 atoms, 45 k-points, 385-point k-mesh for the density of states): 1.8 min on 16 vCPUs (AMD EPYC)."]}}